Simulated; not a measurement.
{"step": "AlH2(acac)* → AlH2* + acac*", "abbreviations": {"acac": "acetylacetonate, C5H7O2"}, "face": "θ-CuAl₂(001)", "about": "Part of a network of reactions for the thermal atomic layer deposition of CuAl2 on itself. The slab was cut from the crystal at rev-vdW-DF2's lattice (a = 6.044, c = 4.870 Å), and is 7.1 Å thick, with its lowest 55% of atoms held and Al outermost. In rev-vdW-DF2 it had the lowest surface energy of 29 endings of 9 low-index faces that aren't polar, each in its smallest cell, at chemical potentials midway between those of the film's equilibria with its two neighbouring solids. In rev-vdW-DF2's tests of this slab with Cl, CO and an adatom, a finer k-mesh than the energies' moved an energy of adsorption by up to 0.07 eV (5.8%), a wider cell (where the site was the same) by 0.02 eV (1.8%), and more held layers by 0.10 eV (8.0%), where the percentages are of those energies' mean size. The film is taken to be this form of the crystal, though it may grow in another, or be amorphous.", "method": "Plane-wave PAW DFT in our DFT code. rev-vdW-DF2 made the structures and vibrations, from starts that learned potentials proposed, and r²SCAN+rVV10, optB88-vdW and RPBE are single points on those structures. optB88-vdW is close kin to rev-vdW-DF2, so their agreement shows little, and RPBE has no dispersion, so it binds large fragments too weakly. A star marks what is adsorbed. Each fragment is alone in its cell on a clean face, where a film that grows is crowded and rough. Energies are electronic, with no zero-point energy unless they say so. The slab is Al64Cu24, with its lowest 48 atoms held, in a cell of 1.46 nm² by 25 Å, with a dipole correction. Its k-mesh is 3×3 for structures and 3×3 for energies, which are extrapolated from a Gaussian smearing of 0.2 eV. Each energy had a search for lower electronic states. rev-vdW-DF2's also tested for a magnet, and the other methods have spin only where it found one. Wavenumbers are with the slab held still, so by the reduced mass the stretch of a bond to one of its atoms is too low, by up to about half where that atom is much the lighter. Reactants and products are each at their lowest found, and apart, from runs that aren't among those timed here. Free molecules and solids were relaxed in rev-vdW-DF2 too, in cells and meshes of their own, and each method has one cutoff for them and the slab. Atoms count as bonded within 1.22 times the sum of their covalent radii plus 0.1 Å, and hollows of different stacking aren't told apart.", "search": "The learned potential PET-MAD began 32 scans, and refined the lowest, which it also tried at 24 other places. Another learned potential climbed from 32 copies of the lowest tops. DFT tried 3 of the lowest paths, and a lower one may exist. Moves between sites and conformers are taken to be faster than the step. One calculator jumped between all these structures, which is the likely cause of any warning on its trajectory's energy.", "known_errors": ["Against 15 barriers of small molecules on Ru, Rh, Ir and NiAl, derived from measurements (three are those of functionals that match molecular beams, one of them RPBE), the mean absolute error was 0.41 eV (46% of the mean size) in rev-vdW-DF2, 0.50 (55%) in r²SCAN+rVV10, 0.35 (39%) in optB88-vdW and 0.16 (18%) in RPBE. On average rev-vdW-DF2 put the 7 from the gas 0.56 eV (77%) too low, the 5 splittings on the surface 0.29 eV (31%) too low and the 3 recombinations 0.28 eV (22%) too high. In rev-vdW-DF2, 29 differences between them of over 0.2 eV (0.87 on average) were 58% off, and 86% had the right sign. So rev-vdW-DF2 missed our pass mark (0.2 eV and 25%, with differences under 50% off and 85% right in sign). RPBE met it. Trends between faces are barely tested. No measured case had a halogen, a precursor or a large ligand, or was on Mo or a silicide.", "In all 26 whole reactions that were checked against tabulated enthalpies (of metal halides, carbonyls and RuO₄), all four methods put the way from the gaseous precursor to the film too far uphill, by a mean 1.6 to 1.9 eV a molecule (47% to 57% of the mean size). Their spread doesn't show this error, and how it's shared among the steps is unknown.", "A random 162 steps were searched again on PET-MAD alone, about three times as hard and from another seed. In rev-vdW-DF2 its top was over 0.1 eV lower (about 14% of a typical barrier) in 24, and that much higher in 11. Only 10 of the lower ones were converged saddles that lead to the products, and those were at most 0.5 eV lower.", "As a test of the program alone, VASP made r²SCAN+rVV10 single points on the same structures for 1099 steps of smaller fragments without spin. Its barriers differed from our DFT code's by a mean 0.004 eV (0.6% of their mean size), and by at most 0.03."], "outcome": "The top is a saddle that was converged on DFT's forces, with a negative curvature along its mode. DFT relaxations from its two sides gave the structures before and after it. Those could stop at 0.05 eV/Å, so either may be a shelf and no true minimum. It's the highest point of a path of several stages, not all of which DFT followed. The reactants are still whole on both sides of this saddle, so it only changes how they're bound. A further search went on from there towards the products, and its top lies 0.37 eV lower in rev-vdW-DF2.", "top_above_the_reactants_eV": {"rev-vdW-DF2": 0.99, "r²SCAN+rVV10": 1.09, "optB88-vdW": 1.09, "RPBE": 0.83, "range": "0.26 eV, 26% of their mean size (0.10 eV without RPBE)"}, "top_above_the_free_molecule_eV": {"rev-vdW-DF2": -1.24, "r²SCAN+rVV10": -1.42, "optB88-vdW": -1.33, "RPBE": 0.1, "range": "1.52 eV, 149% of their mean size (0.18 eV without RPBE)", "signs": "differ, but only by RPBE's"}, "reaction_energy_eV": {"rev-vdW-DF2": 0.22, "r²SCAN+rVV10": 0.31, "optB88-vdW": 0.29, "RPBE": 0.1, "range": "0.21 eV, 91% of their mean size (0.09 eV without RPBE)", "signs": "agree"}, "rates": {"about": "By transition-state theory, at kT/h over the highest in free energy of the top and the two sides, with no tunnelling, diffusion or count of equivalent paths. Where two fragments meet, a constant is per site, and is to be multiplied by both coverages. The adsorbate's atoms vibrate harmonically on a rigid slab, with imaginary modes and those under 50 cm⁻¹ raised to that, which understates the entropy of what is loosely bound.", "°C": [200, 300, 400], "forward": {"rev-vdW-DF2_zero_point_change_to_the_top_eV": -0.04, "rev-vdW-DF2_prefactor_over_the_top_at_300_°C_per_s": "1.1e+13", "log10_rate_constant_per_s": {"rev-vdW-DF2": [2.9, 4.7, 6.0], "r²SCAN+rVV10": [1.9, 3.9, 5.3], "optB88-vdW": [1.9, 3.9, 5.3], "RPBE": [4.6, 6.1, 7.2], "range": [2.7, 2.2, 1.9], "range_without_RPBE": [1.0, 0.8, 0.7]}}, "backward": {"rev-vdW-DF2_zero_point_change_to_the_top_eV": 0.0, "rev-vdW-DF2_prefactor_over_the_top_at_300_°C_per_s": "1.0e+13", "log10_rate_constant_per_s": {"rev-vdW-DF2": [4.7, 6.2, 7.2], "r²SCAN+rVV10": [4.6, 6.1, 7.2], "optB88-vdW": [4.5, 6.0, 7.1], "RPBE": [5.2, 6.6, 7.6], "range": [0.7, 0.6, 0.5], "range_without_RPBE": [0.2, 0.2, 0.1]}}, "from_the_gas": {"about": "Of an ideal gas that is trapped at every collision, and then either leaves or takes this step, on 15 sites a nm².", "collisions_per_site_and_s_at_10_Pa": [7100.0, 6500.0, 6000.0], "log10_chance_per_collision": {"rev-vdW-DF2": [0.0, 0.0, 0.0], "r²SCAN+rVV10": [0.0, 0.0, 0.0], "optB88-vdW": [0.0, 0.0, 0.0], "RPBE": [-7.9, -7.6, -7.4], "range": [7.9, 7.6, 7.4], "range_without_RPBE": [0.0, 0.0, 0.0]}}}, "in_rev-vdW-DF2": {"apart": {"AlH2(acac)*": "O to 1 Al (×2); C to 1 Al; H to 1 Al", "AlH2*": "Al to 4 Al and 1 Cu; H to 1 Al (×2)", "acac*": "C to 1 Al (×2); O to 2 Al; O to 1 Al"}, "along_the_path": {"before": {"eV_against_the_top_on_the_structures_mesh": -0.73, "parting_Al1–O15_Å": 1.79, "bonded": "Al to 2 Al; C to 1 Al (×2); O to 1 Al; H to 1 Al"}, "top": {"eV_against_the_top_on_the_structures_mesh": 0.0, "parting_Al1–O15_Å": 1.79, "bonded": "Al to 3 Al; C to 1 Al (×2); O to 1 Al; H to 1 Al"}, "after": {"eV_against_the_top_on_the_structures_mesh": -0.79, "parting_Al1–O15_Å": 1.85, "bonded": "Al to 3 Al; C to 1 Al; O to 2 Al; O to 1 Al; H to 1 Al"}}, "at_the_top": {"bonds_to_the_slab_Å": {"Al1–Al(s)": [2.68, 2.84, 2.99], "C6–Al(s)": [2.06], "O7–Al(s)": [1.79], "C8–Al(s)": [2.27], "H17–Al(s)": [1.74]}, "own_bonds_Å": {"C2–C6": 1.53, "C6–O7": 1.46, "C6–C8": 1.52, "C8–C10": 1.41, "C10–C11": 1.5, "Al1–O15": 1.79, "C10–O15": 1.3, "Al1–H16": 1.59, "Al1–H17": 1.77}, "bader_charge_e": -2.2, "bader_charges_e": {"Al1": 1.74, "C2": 0.03, "C6": -0.1, "O7": -1.35, "C8": -0.39, "C10": 0.7, "C11": 0.01, "O15": -1.35}, "work_function_eV": {"clean": 4.06, "with_it": 3.92}, "largest_move_of_a_slab_atom_Å": 0.63, "wavenumbers_cm-1": "48i 84 105 118 128 144 160 168 204 217 232 270 284 318 406 432 457 532 555 570 602 616 697 789 822 900 958 993 1000 1016 1067 1110 1165 1188 1311 1344 1344 1398 1404 1415 1420 1432 1479 1860 2900 2936 2966 2989 2991 2999 3045", "structure_Å": "Al1 0.00 0.00 2.25; C2 3.60 -2.27 3.14; H3 3.91 -3.25 3.55; H4 4.52 -1.70 2.92; H5 3.04 -1.72 3.92; C6 2.75 -2.45 1.89; O7 2.40 -1.12 1.41; C8 1.53 -3.30 2.19; H9 1.80 -4.35 2.42; C10 0.39 -2.87 2.88; C11 -0.53 -3.85 3.54; H12 -0.25 -4.89 3.35; H13 -1.57 -3.68 3.20; H14 -0.52 -3.67 4.63; O15 0.03 -1.63 3.00; H16 0.31 1.09 3.36; H17 -1.74 -0.09 1.91; Al(s) -1.70 0.02 0.17; Al(s) 0.29 1.88 -0.06; Al(s) 1.44 -0.79 -0.07; Al(s) 3.77 -3.25 0.28; Al(s) 0.53 -3.90 0.24"}}, "notes": ["No barrier was sought between the gas and its adsorbed state."], "doubts": ["Some of these results are doubtful; see the notes after them."], "notes_on_the_results": {"doubts": ["AlH2(acac)* moves an atom of the slab by 0.8 Å, so it doesn't simply lie on the face as that was cut.", "acac* moves an atom of the slab by 0.8 Å, so it doesn't simply lie on the face as that was cut."]}, "run_times": ["a search for a fragment's poses with the learned potential PET-MAD (105 atoms): 441 s on 16 vCPUs (AMD EPYC).", "a search for a step's saddles with the learned potential PET-MAD, 2 runs (105 atoms): 1,474 to 2,578 s each on 16 vCPUs (AMD EPYC).", "rev-vdW-DF2 search for a saddle and its ends in our DFT code, with the learned potential PET-MAD choosing the steps, 3 runs (105 atoms): 1,213 to 1,616 s each on 16 vCPUs (AMD EPYC).", "rev-vdW-DF2 relaxation of a slab in our DFT code (88 atoms): 45 s on 16 vCPUs (AMD EPYC).", "rev-vdW-DF2 single point on a slab in our DFT code, with a search for lower electronic states, 3 runs (88 to 105 atoms): 29 to 395 s each on 16 vCPUs (AMD EPYC).", "r²SCAN+rVV10 single point on a slab in our DFT code, with a search for lower electronic states, 2 runs (88 to 105 atoms): 112 to 175 s each on 16 vCPUs (AMD EPYC).", "optB88-vdW single point on a slab in our DFT code, with a search for lower electronic states, 2 runs (88 to 105 atoms): 32 to 74 s each on 16 vCPUs (AMD EPYC).", "RPBE single point on a slab in our DFT code, with a search for lower electronic states, 2 runs (88 to 105 atoms): 34 to 64 s each on 16 vCPUs (AMD EPYC).", "searches for saddles and their ends with a learned potential, and not DFT (105 atoms): 35 s on one shared H100.", "rev-vdW-DF2 force constants of an adsorbate by finite differences in our DFT code, 3 runs (105 atoms): 1,223 to 1,530 s each on 16 vCPUs (AMD EPYC, Intel Xeon)."]}